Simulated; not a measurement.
{"formula": "YAuS2", "space_group": "R-3m", "property": "point defect", "of": {"defect": "Zr on Y's site"}, "method": {"name": "r²SCAN+rVV10 supercell at one k-point, searched from several starting structures in PBEsol, corrected for its size, and set against HSE06's band edges", "program": "VASP 6.6.1, with our DFT code for the band edges and the permittivity, and pydefect 0.10.1 for the correction"}, "notes": ["Charges from +1 to −3 were calculated, in a supercell of 48 atoms whose images lie 11.2 Å apart. There, at one mean-value k-point, away from Γ, VASP relaxed 18 defect structures with PBEsol, and then, with r²SCAN+rVV10, the best at each charge that the defect held. A relaxation stops, often at its first step in the second functional, once it is predicted to gain under 4 meV more in the first or 8 meV in the second, and that gain is counted. One that runs out of steps may have up to 50 meV left. The size correction (after Kumagai and Oba) uses a static permittivity of 9.0 to 10.0 by axis.", "Each charge's spin was chosen at a k-point that splits degenerate levels, and in PBEsol unless another came close there, so a higher one may be the true one. Only the nearest neighbours are listed, so longer bonds may be left out.", "The remaining notes are on the crystal's structure and ground state.", "The gap in r²SCAN+rVV10 is typically 20 to 30% too narrow, by our tests.", "With spin–orbit coupling a gap in r²SCAN+rVV10 is usually too narrow, so it needn't be nearer the real one than the gap without."], "caution": "Some of these results are doubtful; see the notes after them.", "values": {"stable_charges": null, "transition_levels": null, "formation_energy_with_fermi_level_at_valence_band_top_eV": null, "formation_energy_with_fermi_level_in_mid_gap_eV": null}, "structure": {"cell": {"a": 4.06, "c": 22.081}, "sites": [["Y", "3a", 0, 0, 0], ["Au", "3b", 0, 0, 0.5], ["S", "6c", 0, 0, 0.3968]], "relaxed_in": "r²SCAN+rVV10", "starting_structure": "a calculated one from the Alexandria database"}, "ground_state": {"method": "r²SCAN+rVV10", "program": "our DFT code", "energy_above_hull_meV_per_atom": 78, "magnetic_order": "none"}, "notes_on_the_results": {"notes": ["The band edges are HSE06's, by our DFT code, 2.8 eV apart. Aligned by the mean electrostatic potential, HSE06's valence-band top lies 0.41 eV below r²SCAN+rVV10's, and its conduction-band bottom 0.28 eV above r²SCAN+rVV10's, whose gap is 2.06 eV with the supercell's settings. These values leave out spin–orbit coupling, which narrows the ground state's gap by 0.18 eV. Unless it is said below, a deep level stays put while those edges move, so its depth changes by that edge's shift.", "The defect's levels aren't settled, since at a charge of −3 the whole cell rearranged. Started from the same rearrangement, the perfect supercell gains nothing that matters in PBEsol, so the rearrangement is the defect's own, and reaches too far for this cell.", "The study goes on without counting those runs of the defect, so none of the numbers below is settled. That leaves no calculated state at a charge of −3, though one there may be stable. It may lie far lower, so any formation energy below may be far too high, and any charge beyond those that were calculated is a guess. As the Fermi level rises through the gap, the defect's charge goes from +1 to 0, then −1. (+1/0) lies 1.77 eV above the valence-band top and 0.99 eV below the conduction-band bottom. (0/−1) lies 2.54 eV above the valence-band top and 0.22 eV below the conduction-band bottom. A missing state could only deepen the donor level.", "At a charge of +1, it has 6 S at 2.58 Å, where Y had 6 S at 2.73 Å. At a charge of 0, with one unpaired electron and 69% of the atoms' spin on one Zr, it has 6 S at 2.62 Å, where Y had 6 S at 2.73 Å. At a charge of −1, with two unpaired electrons and 56% of the atoms' spin on one Zr, it has 6 S at 2.64 to 2.66 Å, where Y had 6 S at 2.73 Å.", "Formation energy, not settled: 0.96 eV with the Fermi level in mid-gap (−0.42 eV at the valence-band top and 1.12 eV at the conduction-band bottom), under the conditions of growth that favour the defect most, with chemical potentials, counted from the elements at 0 K, of −5.25 eV for Zr and −5.80 eV for Y, in equilibrium with elemental Au, solid AuS from our own calculations, solid Y₂S₃ from the Materials Project and solid Y₂ZrS₅ from the Materials Project. Where the energy is below zero, the defect would form until it had moved the Fermi level. These energies put the crystal 78 meV per atom above its competing phases of other formulas, so it is taken as level with them, which narrows the chemical potentials' range or fixes them.", "At a charge of 0 the defect can capture a hole from the valence-band top, which frees 1.77 eV. Its luminescence isn't settled, since its levels aren't, so these numbers are only for information. The atoms then move, by 1.9 amu^½ Å in mass-weighted distance, and give 0.21 eV to phonons, so the emission peaks at 1.56 eV. Of that relaxation, 0.13 eV is the correction for the cell's size, mostly for the ions' polarisation beyond it. The motion and its forces are only those within the cell. They relax too little within the cell for the phonons' energy to be told from noise, but by a classical estimate the band is 0.24 eV wide at half its height at 300 K. As it came, that energy is 32 meV, for a Huang–Rhys factor of 6.4, which is only for information. The two states' parabolas cross 3.0 eV up, which is the classical barrier to capture without light. Any error in HSE06's gap passes into these energies.", "At a charge of −3 at least one starting structure didn't settle, or rearranged the whole cell, and is left out. Where Zr has a partly filled d or f shell, its levels are less sure, since r²SCAN misplaces such a shell.", "These further numbers aren't settled. A state at a charge of −3 isn't counted, since the whole cell rearranged. If it is counted, then by r²SCAN+rVV10's own states, at +1, 0, −1, −2 and −3, (0/−3) lies 0.38 eV below the conduction-band bottom.", "The remaining notes are on the crystal's structure and ground state.", "Another structure of this formula, one built by analogy with a form of YCuS₂, in space group Pnma, lies 37 meV per atom below the crystal."], "on_the_method": {"known_error": "Twenty donors' levels were 0.15 eV from measured ones on average, but the seven deeper than 0.1 eV were 0.4 off and the worst 1.4; formation energies were 0.5 eV off for Schottky and Frenkel pairs, nearly all in halides, and a like calculation of neutral oxygen vacancies was 0.8 eV off."}}, "run_times": {"this_property": ["Our DFT code, r²SCAN single point, 2 runs (4 atoms): 4 s (100 k-points) and 7 s (400 k-points) on 4 vCPUs (AMD EPYC).", "Our DFT code, r²SCAN single point with band energies, 4 runs (4 atoms): from 5 s (100 k-points, bands at 18 k-points) to 7 s (196 k-points, bands at 4 k-points) on 4 vCPUs, summing to 24 s.", "Our DFT code, HSE06 single point with band energies (4 atoms, 100 k-points, bands at 4 k-points): 24 s on 16 vCPUs (Intel Xeon).", "Our DFT code, r²SCAN DFPT Γ-point phonons, permittivity and Born charges with their ground state (4 atoms, 196 k-points, further k-points of its own for the field's response): 47 s on 4 vCPUs (Intel Xeon).", "pydefect, finite-size charge corrections, 22 runs: 2 to 3 s each on 4 vCPUs (AMD EPYC), summing to 50 s.", "Its runs, timed or not, include those on the perfect crystal, and any on an element, but not those behind its hull of competing phases."]}}